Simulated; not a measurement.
{"formula": "YGe3", "space_group": "Cmcm", "property": "vacancy", "of": {"defect": "Ge vacancy", "site": ["Ge", "4c", 0, 0.8074, 0.25], "charge": 0}, "method": {"name": "r²SCAN supercell, relaxed in a fixed cell", "program": "dft", "known_error": "In 25 pure metals the vacancy's energy was 0.3 eV from the measured one on average and up to 1.1 eV off; no alloy or metallic compound was checked, and of magnetic compounds only two oxides, whose O vacancies were 0.3 and 0.9 eV too high."}, "notes": ["It is in a supercell of 72 atoms that repeats every 11.7 Å.", "Its cell was run without spin, so no moment was looked for.", "An element's sites are numbered in the order in which the structure lists them."], "caution": "Some of these results are doubtful; see the notes after them.", "structure": {"cell": {"a": 4.017, "b": 21.13, "c": 3.896}, "sites": [["Y", "4c", 0, 0.0838, 0.25], ["Ge", "4c", 0, 0.4622, 0.25], ["Ge", "4c", 0, 0.6904, 0.25], ["Ge", "4c", 0, 0.8074, 0.25]], "relaxed_in": "r²SCAN", "starting_structure": "a calculated one from the Materials Project"}, "values": {"formation_energy_with_its_atom_put_in_its_element_eV": 1.27, "the_same_with_no_atom_moved_eV": 1.68, "element_as": "Ge (space group Fd-3m)", "change_of_net_moment_muB": null}, "ground_state": {"method": "r²SCAN", "program": "dft", "energy_above_hull_meV_per_atom": 43, "magnetic_order": "none"}, "notes_on_the_results": {"notes": ["Of the sites that DFT relaxed, the cheapest is Ge3.", "Relaxing moves the nearest atoms: 5 Ge by 0.13 to 0.23 Å outwards.", "The final run's finer k-points raised the vacancy's energy by 0.11 eV, which is included. A learned potential (PET-OMat) gave DFT its first guesses. It also pushed the atoms around this vacancy to look for other minima, and the lowest that it reached in that way led DFT to a higher form. Also relaxed: Ge1, 0.27 eV higher (its largest move is Ge's 0.29 Å); Ge2, 0.30 eV higher (its largest move is Ge's 0.14 Å); Ge3 from a pushed guess, 0.50 eV higher (its largest move is Ge's 1.37 Å and its shortest new contact is Ge–Ge at 2.72 Å). That comparison is only on the relaxation's coarser k-points.", "The crystal lies above a mixture that has elemental Ge, so Ge's chemical potential in it may be above the element's, which would raise the energy by as much."]}, "run_times": {"this_property": ["The learned potential PET-OMat, relaxations of a supercell with a vacancy (71 atoms, 3 defect positions): 50 s on 16 vCPUs (AMD EPYC).", "r²SCAN relaxation in a fixed cell, 3 runs (71 atoms, 16 k-points): from 5 s (6 steps) to 6 s (8 steps) on one H100 GPU, summing to 16 s.", "r²SCAN relaxation in a fixed cell (71 atoms, 16 k-points, 9 steps): 3.8 min on 16 vCPUs (Intel Xeon).", "r²SCAN relaxation in a fixed cell (72 atoms, 16 k-points, 5 steps): 5.4 min on 4 vCPUs (Intel Xeon Platinum 8488C).", "r²SCAN single point, 5 runs: from 4 s (8 atoms, 144 k-points) to 2.9 min (71 atoms, 16 k-points) on 4 vCPUs, summing to 7.6 min.", "r²SCAN single point (71 atoms, 90 k-points): 2.1 min on 16 vCPUs (AMD EPYC).", "Together these used 2.7 vCPU-hours and 16 s of an H100.", "Its runs, timed or not, include those on the perfect crystal, but not any shared ones behind its element's energy."]}}